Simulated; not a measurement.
{"formula": "Cr2GaC", "space_group": "R-3m", "property": "magnetic ground state among collinear orders", "method": {"name": "r²SCAN", "program": "dft", "known_error": "On metals of V to Ni other than oxides and halides in our tests, it told rightly whether a magnet has a net moment or is an antiferromagnet in 82 of 96, made strong magnets' net moments 14% too large on average, and gave moments to 13 of 22 that have no magnetic order. Its competing phases and elements may have used any of our builds. Put on one zero, their energies agreed within 0.13 meV per atom in nine of ten, but about one magnetic run in fifty ended in another state."}, "notes": ["The moments are spins alone, and a site's is that within a sphere whose radius is about 0.4 of its atom's shortest bond.", "r²SCAN puts the magnetic metals Cr, Fe and Co too low in energy beside many of their compounds, so one that has been made can seem unstable, most of all where that element is among its competing phases.", "Plain r²SCAN's moments in the antiferromagnetic metals that we tested were about right where the measured ones are large, but 1 to 2 μB too high where those are about 2 μB or less. Plain r²SCAN also gives moments, small or large, to many metals that have no magnetic order."], "caution": "Some of these results are doubtful; see the notes after them.", "values": {"magnetic_order": "antiferromagnetic", "kind_of_order_is_decided_in_this_method": true, "net_moment_μB_per_formula_unit": 0.0, "site_moments_μB": {"Cr": [1.88, -1.88], "Ga": [0.09, -0.09]}, "list_of_orders": [{"order": "the ground state's order (spins opposed in all of the Cr–Cr pairs at 2.63 Å, all at 3.94 Å and none at 4.52 Å)", "energy_meV_per_magnetic_atom": -114}, {"order": "spins opposed in all of the Cr–Cr pairs at 2.63 Å, all at 3.94 Å and all at 4.52 Å", "energy_meV_per_magnetic_atom": -4.9}, {"order": "parallel spins (1.4 μB on Cr)", "energy_meV_per_magnetic_atom": 0}, {"order": "spins opposed in 2/3 of the Cr–Cr pairs at 2.63 Å, none at 3.94 Å and 1/3 at 4.52 Å (1.4 μB on Cr)", "energy_meV_per_magnetic_atom": 9.0}]}, "structure": {"cell": {"a": 2.957, "c": 18.862}, "sites": [["Cr", "6c", 0, 0, 0.2223], ["Ga", "3a", 0, 0, 0], ["C", "3b", 0, 0, 0.5]], "relaxed_in": "r²SCAN", "starting_structure": "a calculated one from the Alexandria database"}, "ground_state": {"method": "r²SCAN", "program": "dft", "energy_above_hull_meV_per_atom": 21}, "notes_on_the_results": {"notes": ["By their coarse meshes of k-points, the list's energies can be several meV off.", "The crystal lies 21 meV per atom above another structure of this formula, one from the Materials Project in space group P6_3/mmc.", "Spins are opposed in all of the Cr–Cr pairs at 2.70 Å and in none at 2.96 Å. The spins form (001) layers 2.1 to 4.2 Å apart, two up and two down.", "This is the lowest state found from 15 collinear starts. The list's distances and energies, per Cr, are from rougher runs with fewer k-points, on the structure relaxed from parallel spins. With the two compared states relaxed and with the full k-points, this state lies 91 meV per Cr below parallel spins. The list leaves out further states, from +16.6 up."]}}